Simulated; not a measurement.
{"formula": "C9H15NO4", "space_group": "P-1", "property": "electric field gradients and quadrupole couplings", "method": {"name": "r²SCAN+rVV10", "program": "dft", "known_error": "In our tests on 74 crystals, 83 quadrupole couplings of various elements lay typically 10% from the measured ones, and within 25% four times in five, though small ones can be far off."}, "notes": ["The gradients are for atoms at rest. Vzz is the tensor's principal value of largest size. A coupling is the size of eQVzz/h, for the isotope's tabulated quadrupole moment Q (Stone, IAEA, INDC(NDS)-0833, 2021). A site's number counts its element's sites in the structure's order.", "Our tests had no ²H, and no ¹⁴N in a molecule. Where water or a CH₃, NH₃ or NH₄ group turns, a measured coupling is an average, and can be far smaller.", "The remaining notes are on the crystal's structure and ground state.", "In a crystal of molecules, the gap in r²SCAN+rVV10 was typically 35 to 45% narrower than by G₀W₀ in our tests."], "caution": "Some of these results are doubtful; see the notes after them.", "structure": {"cell": {"a": 6.215, "b": 8.517, "c": 9.077, "alpha": 100.28, "beta": 100.17, "gamma": 92.9}, "sites": [["C", "2i", 0.0207, 0.3441, 0.2921], ["C", "2i", 0.0999, 0.2231, 0.3705], ["C", "2i", 0.1207, 0.6946, 0.8505], ["C", "2i", 0.1056, 0.5139, 0.3481], ["C", "2i", 0.2004, 0.9498, 0.7892], ["C", "2i", 0.2328, 0.1207, 0.8752], ["C", "2i", 0.2896, 0.7533, 0.2881], ["C", "2i", 0.3756, 0.9079, 0.6953], ["C", "2i", 0.4293, 0.4931, 0.2195], ["H", "2i", -0.0251, 0.5938, 0.3596], ["H", "2i", 0.1014, 0.1444, 0.9393], ["H", "2i", 0.1289, 0.5593, 0.1351], ["H", "2i", 0.1491, 0.8113, 0.3212], ["H", "2i", 0.2317, 0.2015, 0.7943], ["H", "2i", 0.2173, 0.5288, 0.4577], ["H", "2i", 0.352, 0.7826, 0.6388], ["H", "2i", 0.367, 0.9827, 0.609], ["H", "2i", 0.3909, 0.1402, 0.9532], ["H", "2i", 0.3326, 0.797, 0.1908], ["H", "2i", 0.3818, 0.3652, 0.1852], ["H", "2i", 0.4282, 0.7737, 0.3829], ["H", "2i", 0.5377, 0.9297, 0.7685], ["H", "2i", 0.4539, 0.4804, 0.6728], ["H", "2i", 0.4995, 0.5365, 0.1314], ["O", "2i", 0.0111, 0.0691, 0.3075], ["O", "2i", 0.1687, 0.5987, 0.937], ["O", "2i", 0.2054, 0.85, 0.9026], ["O", "2i", 0.2436, 0.2403, 0.4857], ["N", "2i", 0.2315, 0.5781, 0.2403]], "relaxed_in": "r²SCAN+rVV10", "starting_structure": "a measured one from the Crystallography Open Database"}, "values": {"sites": {"C1": {"Vzz_1e21_V_per_m2": -1.93, "asymmetry": 0.29}, "C2": {"Vzz_1e21_V_per_m2": -3.55, "asymmetry": 0.49}, "C3": {"Vzz_1e21_V_per_m2": -3.48, "asymmetry": 0.47}, "C4": {"Vzz_1e21_V_per_m2": 3.81, "asymmetry": 0.21}, "C5": {"Vzz_1e21_V_per_m2": -4.38, "asymmetry": 0.84}, "C6": {"Vzz_1e21_V_per_m2": 0.87, "asymmetry": 0.2}, "C7": {"Vzz_1e21_V_per_m2": 4.08, "asymmetry": 0.07}, "C8": {"Vzz_1e21_V_per_m2": 0.78, "asymmetry": 0.34}, "C9": {"Vzz_1e21_V_per_m2": 3.8, "asymmetry": 0.07}, "H1": {"Vzz_1e21_V_per_m2": 2.59, "asymmetry": 0.08, "isotope": "2H", "quadrupole_coupling_size_MHz": 0.179, "highest_NQR_line_MHz": 0.138}, "H2": {"Vzz_1e21_V_per_m2": 2.78, "asymmetry": 0.03, "isotope": "2H", "quadrupole_coupling_size_MHz": 0.192, "highest_NQR_line_MHz": 0.145}, "H3": {"Vzz_1e21_V_per_m2": 2.73, "asymmetry": 0.07, "isotope": "2H", "quadrupole_coupling_size_MHz": 0.189, "highest_NQR_line_MHz": 0.145}, "H4": {"Vzz_1e21_V_per_m2": 2.73, "asymmetry": 0.08, "isotope": "2H", "quadrupole_coupling_size_MHz": 0.189, "highest_NQR_line_MHz": 0.145}, "H5": {"Vzz_1e21_V_per_m2": 2.78, "asymmetry": 0.02, "isotope": "2H", "quadrupole_coupling_size_MHz": 0.192, "highest_NQR_line_MHz": 0.145}, "H6": {"Vzz_1e21_V_per_m2": 2.73, "asymmetry": 0.08, "isotope": "2H", "quadrupole_coupling_size_MHz": 0.189, "highest_NQR_line_MHz": 0.145}, "H7": {"Vzz_1e21_V_per_m2": 2.85, "asymmetry": 0.01, "isotope": "2H", "quadrupole_coupling_size_MHz": 0.197, "highest_NQR_line_MHz": 0.148}, "H8": {"Vzz_1e21_V_per_m2": 2.73, "asymmetry": 0.02, "isotope": "2H", "quadrupole_coupling_size_MHz": 0.189, "highest_NQR_line_MHz": 0.143}, "H9": {"Vzz_1e21_V_per_m2": 2.75, "asymmetry": 0.03, "isotope": "2H", "quadrupole_coupling_size_MHz": 0.19, "highest_NQR_line_MHz": 0.144}, "H10": {"Vzz_1e21_V_per_m2": 2.76, "asymmetry": 0.07, "isotope": "2H", "quadrupole_coupling_size_MHz": 0.191, "highest_NQR_line_MHz": 0.147}, "H11": {"Vzz_1e21_V_per_m2": 2.78, "asymmetry": 0.07, "isotope": "2H", "quadrupole_coupling_size_MHz": 0.192, "highest_NQR_line_MHz": 0.147}, "H12": {"Vzz_1e21_V_per_m2": 2.62, "asymmetry": 0.09, "isotope": "2H", "quadrupole_coupling_size_MHz": 0.181, "highest_NQR_line_MHz": 0.14}, "H13": {"Vzz_1e21_V_per_m2": 2.79, "asymmetry": 0.02, "isotope": "2H", "quadrupole_coupling_size_MHz": 0.193, "highest_NQR_line_MHz": 0.146}, "H14": {"Vzz_1e21_V_per_m2": 2.71, "asymmetry": 0.09, "isotope": "2H", "quadrupole_coupling_size_MHz": 0.187, "highest_NQR_line_MHz": 0.145}, "H15": {"Vzz_1e21_V_per_m2": 2.78, "asymmetry": 0.05, "isotope": "2H", "quadrupole_coupling_size_MHz": 0.192, "highest_NQR_line_MHz": 0.147}, "O1": {"Vzz_1e21_V_per_m2": 16.1, "asymmetry": 0.72, "isotope": "17O", "quadrupole_coupling_size_MHz": 9.99, "highest_NQR_line_MHz": 2.77}, "O2": {"Vzz_1e21_V_per_m2": -12.8, "asymmetry": 0.59, "isotope": "17O", "quadrupole_coupling_size_MHz": 7.91, "highest_NQR_line_MHz": 2.24}, "O3": {"Vzz_1e21_V_per_m2": 15.6, "asymmetry": 0.71, "isotope": "17O", "quadrupole_coupling_size_MHz": 9.63, "highest_NQR_line_MHz": 2.67}, "O4": {"Vzz_1e21_V_per_m2": -13.0, "asymmetry": 0.44, "isotope": "17O", "quadrupole_coupling_size_MHz": 8.06, "highest_NQR_line_MHz": 2.34}, "N": {"Vzz_1e21_V_per_m2": -2.46, "asymmetry": 0.13, "Vzz_axis": "towards a neighbouring H", "isotope": "14N", "quadrupole_coupling_size_MHz": 1.21, "highest_NQR_line_MHz": 0.951}}}, "ground_state": {"method": "r²SCAN+rVV10", "program": "dft", "energy_above_hull_meV_per_atom": 152, "magnetic_order": "none"}, "notes_on_the_results": {"notes": ["By Löwdin's projections, N's p orbital along the axis of Vzz holds 1.37 electrons, and the two across it 1.22 each on average. These counts move charge from anions to cations, so they compare only between sites with like neighbours, and to about 0.03 electron. In our tests an imbalance of under 0.2 electron followed the gradient poorly.", "Where the asymmetry is near 1, Vzz's sign and axis say little.", "The remaining notes are on the crystal's structure and ground state.", "Its volume ends 9% smaller and its cell's a ends 8% shorter than in the measured structure from which it began. The calculation leaves out thermal and zero-point expansion."]}, "run_times": {"this_property": ["r²SCAN+rVV10 single point with electric field gradients (58 atoms, 96 k-points): 25 s on 16 vCPUs (Intel Xeon).", "r²SCAN+rVV10 single point (58 atoms, 96 k-points): 53 s on 16 vCPUs (Intel Xeon).", "Together these used 21 vCPU-minutes."]}}